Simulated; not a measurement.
{"material": "amorphous SiO₂/largely crystalline HfO₂ with an oxide layer of 75% Mo and 25% Sc", "family": "dipole layers between amorphous silica and largely crystalline hafnia", "design": {"dopant": "Sc", "codopant": "Mo", "share": 75}, "added_cations_1e14_per_cm2": {"Mo": 5.44, "Sc": 1.81}, "method": "Learned potentials made this structure. NEP89 quenched the two films, and PET-MAD relaxed them, and then, with every mass set to 25 u, melted the middle of the stack at 5000 K, held it at 3200 K for 4.5 ps, cooled it to 1400 K in 9 ps and then to 100 K, and relaxed it. r²SCAN at 500 eV (PAW, Γ point, dipole correction) then relaxed it for up to 12 steps, towards 0.12 eV/Å. Atoms tagged 0 stayed where the potentials put them, and those tagged 2 moved as one body. The undoped stacks' and crystalline oxides' values were calculated beforehand in the DFT code, with the same PAW files. A threshold shift is the vacuum step of a blank, which is the same stack with a layer of HfO₂, less this stack's.", "check_against_measurements": "This method missed its check: for six elements, differences between mean shifts were 0.32 V off, where 0.25 was allowed and predicting no change gives 0.44. That supports a large change's direction, and not its size. The other quantities are unchecked. No measured shift was compared for Mo. Measured with Sc alone, in other stacks: −0.05 V for a whole film of its oxide, with fixed charge taken out (Adachi et al., ECS Transactions 11(4), 157, 2007).", "limits": "There is no silicon channel, gate metal or fixed charge, and the layer was put at the interface by hand. The potentials have no explicit long-range electrostatics. PET-MAD's energies favour large dipoles more than r²SCAN's do, so it probably exaggerates differences between layers. The slab's free faces can set its gap. The melt's height is fixed by an assumed volume for each oxide, which the added thickness mostly repeats.", "note": "This is one small glass. Its step scatters from glass to glass by 0.6 to 1.2 V, depending on the layer, so only the mean of many is a prediction. A state's shares are as the DFT code divides it among the atoms, and another division would give other shares.", "zero_of_the_shifts": "The blank only adds HfO₂ to HfO₂, which should shift nothing, yet its vacuum step lies 0.26 ± 0.05 V from that of the stack with no layer, for an unknown cause. So the zero of these shifts is unsure by about that much, and those from the blank were mostly more negative than the measured ones. This layer's mean shift is negative from the blank and positive from the stack with no layer, so the calculation doesn't show which way it moves a threshold.", "threshold_shift_of_all_cells_V": {"mean": -0.142, "standard_error": 0.07, "cells": 127, "mean_from_the_stack_with_no_layer": 0.121}, "r2SCAN": {"vacuum_step_hafnia_less_silica_eV": -2.35, "slab_gap_eV": 1.08, "highest_filled_state_shares": {"O": 0.94, "Si": 0.06, "Hf": 0.0, "Mo": 0.0, "Sc": 0.0}, "lowest_empty_state_shares": {"O": 0.36, "Si": 0.0, "Hf": 0.03, "Mo": 0.6, "Sc": 0.01}, "threshold_shift_V": 0.495, "largest_force_left_eV_per_angstrom": 0.348, "dopants": {"Mo": {"effective_coordination_number": 4.33, "oxygen_bond_angstrom": 1.818, "share_of_its_oxygens_on_Si": 0.07, "share_of_its_oxygens_on_Hf": 0.56}, "Sc": {"effective_coordination_number": 5.15, "oxygen_bond_angstrom": 2.107, "share_of_its_oxygens_on_Si": 0.2, "share_of_its_oxygens_on_Hf": 0.4}}, "Si_O_Si_bridges": 46, "oxygens_on_one_Si": 5, "O_O_bonds": 0}, "structure_from_the_learned_potentials": {"cell_angstrom": [10.5, 10.5, 30.0], "elements": "O O O O O O O O O O Si O O Si O Si O Si Si Si O O Si O Si Si O O O O O O O O O Si Si Si Si O O O O Si Si Si Si O O O O O O Si O Si Si Si O Si Si O O O Si O O O O O O O Hf O O Hf O O O Hf Hf O Hf O Hf Hf Hf Hf O Hf O O Hf O O O Hf Hf Hf O O O O O O O O O O O O Hf Hf O Hf Hf O O O Hf O O Hf O O O O O Hf O O O O O O Hf O O Hf O O O O Hf O O O O Mo Mo O Mo O O O O O O O O O Sc O O Sc O O O Mo O O Mo Mo", "tags": "00000010100110011001011100111000000101111111001101010010101110101011111111121122221111221121212211222221111222121122121111112121212212212211222211111111111111111111111111111", "positions_angstrom": [[5.554, 1.892, 6.058], [6.562, 4.452, 5.55], [10.26, 9.547, 7.496], [0.335, 1.472, 8.615], [4.855, 10.169, 7.423], [3.696, 0.195, 5.082], [9.824, 3.979, 11.689], [0.95, 10.071, 5.169], [1.47, 9.138, 12.496], [6.982, 8.707, 7.524], [5.445, 3.518, 6.353], [3.313, 7.41, 13.29], [4.906, 1.071, 11.175], [2.313, 3.588, 5.986], [0.058, 5.784, 7.761], [3.536, 7.036, 9.38], [2.037, 5.172, 12.218], [0.138, 5.9, 6.147], [1.889, 1.726, 8.218], [4.418, 7.757, 12.117], [4.656, 7.613, 8.328], [2.023, 7.112, 8.803], [2.106, 8.486, 13.802], [8.079, 3.887, 9.517], [2.177, 0.62, 5.542], [10.296, 10.442, 8.824], [9.996, 6.68, 12.617], [2.329, 0.828, 11.666], [8.209, 1.929, 11.27], [8.821, 9.131, 5.465], [3.919, 3.954, 5.895], [5.776, 3.847, 7.943], [0.394, 7.495, 5.797], [2.238, 0.575, 7.151], [6.264, 9.827, 5.282], [5.787, 10.195, 11.264], [7.304, 8.705, 5.91], [3.426, 1.652, 10.85], [0.734, 6.159, 9.149], [9.356, 9.07, 11.527], [8.87, 0.085, 9.559], [6.207, 5.664, 9.839], [3.638, 7.932, 10.723], [2.562, 4.634, 10.776], [7.601, 5.665, 5.993], [6.919, 4.729, 8.746], [8.758, 0.282, 11.222], [5.103, 9.178, 12.362], [7.612, 5.646, 7.615], [3.668, 5.514, 9.957], [9.173, 5.46, 5.546], [10.24, 0.731, 11.884], [2.057, 3.175, 7.534], [10.387, 9.056, 5.953], [0.906, 9.857, 9.92], [5.102, 0.3, 5.939], [6.658, 5.856, 11.376], [5.566, 8.991, 8.289], [1.24, 4.763, 9.829], [1.039, 10.35, 11.486], [8.318, 3.47, 11.083], [7.103, 7.134, 5.456], [5.376, 6.427, 12.223], [1.957, 2.213, 5.12], [9.304, 7.527, 11.324], [1.336, 4.87, 5.636], [5.793, 9.496, 9.793], [7.786, 6.992, 11.349], [3.308, 3.244, 11.143], [10.149, 6.928, 10.071], [3.058, 1.537, 9.293], [7.274, 10.33, 11.79], [2.841, 9.651, 16.797], [1.075, 1.889, 21.21], [8.424, 6.942, 21.135], [1.28, 7.272, 23.385], [2.188, 2.398, 14.059], [1.753, 4.541, 20.511], [8.28, 5.907, 24.861], [10.03, 4.607, 24.49], [4.782, 2.023, 23.388], [4.782, 5.904, 24.857], [10.232, 5.64, 20.747], [10.146, 6.946, 19.225], [4.926, 3.204, 19.542], [1.062, 6.503, 16.217], [6.528, 9.856, 24.487], [6.533, 4.611, 24.488], [8.661, 4.351, 21.156], [6.376, 0.582, 20.829], [6.529, 8.384, 23.095], [5.125, 2.886, 17.327], [1.279, 2.022, 23.39], [3.243, 7.537, 19.289], [1.279, 8.712, 24.91], [8.278, 0.654, 24.865], [5.096, 8.331, 19.628], [9.7, 2.547, 20.669], [10.028, 9.858, 24.488], [3.031, 3.133, 23.104], [10.03, 3.134, 23.102], [8.277, 8.713, 24.907], [4.784, 3.464, 24.915], [6.572, 6.874, 19.322], [4.517, 9.986, 20.56], [6.696, 4.039, 19.386], [8.011, 1.71, 21.298], [4.777, 0.654, 24.86], [10.03, 8.383, 23.098], [3.03, 8.385, 23.098], [1.307, 5.263, 17.868], [8.28, 7.272, 23.383], [3.286, 5.889, 20.691], [7.173, 0.814, 16.56], [4.779, 7.272, 23.384], [3.031, 4.607, 24.49], [10.311, 3.984, 19.388], [1.281, 5.903, 24.859], [4.839, 7.23, 21.271], [6.832, 5.39, 20.784], [7.851, 8.089, 17.346], [9.954, 9.436, 19.104], [1.268, 8.35, 19.521], [2.982, 2.33, 19.339], [8.281, 3.464, 24.915], [1.67, 9.592, 20.98], [10.027, 5.855, 22.903], [9.212, 1.396, 19.059], [8.28, 2.021, 23.39], [1.834, 10.338, 18.628], [1.279, 3.461, 24.918], [3.022, 0.606, 22.904], [7.006, 9.372, 19.991], [3.03, 5.856, 22.904], [10.026, 0.605, 22.905], [2.761, 0.682, 20.746], [4.78, 8.712, 24.911], [6.527, 0.606, 22.904], [8.365, 8.026, 19.321], [4.792, 1.904, 21.247], [1.277, 0.653, 24.862], [6.532, 5.856, 22.9], [6.533, 3.134, 23.101], [3.028, 9.859, 24.488], [7.573, 7.42, 14.597], [0.825, 2.26, 18.015], [3.68, 4.764, 18.782], [7.234, 4.428, 11.9], [7.788, 6.745, 16.121], [10.274, 4.999, 13.166], [1.021, 7.631, 14.595], [5.628, 1.06, 17.129], [3.082, 6.13, 15.864], [2.904, 9.382, 14.868], [6.333, 5.727, 16.467], [4.223, 3.933, 14.857], [1.365, 6.962, 21.179], [8.934, 4.644, 14.104], [2.285, 0.985, 16.355], [10.024, 0.169, 16.6], [4.673, 1.169, 15.502], [4.425, 4.854, 16.718], [4.865, 4.649, 21.054], [4.723, 9.81, 17.604], [3.027, 5.328, 13.972], [1.036, 4.96, 14.549], [1.524, 8.165, 17.309], [5.94, 1.329, 18.999], [3.137, 2.359, 15.45], [2.595, 3.53, 16.759], [9.491, 6.13, 16.292], [0.018, 0.539, 18.152], [1.705, 3.744, 18.708]]}, "structure_after_r2SCAN": {"cell_angstrom": [10.5, 10.5, 30.0], "elements": "O O O O O O O O O O Si O O Si O Si O Si Si Si O O Si O Si Si O O O O O O O O O Si Si Si Si O O O O Si Si Si Si O O O O O O Si O Si Si Si O Si Si O O O Si O O O O O O O Hf O O Hf O O O Hf Hf O Hf O Hf Hf Hf Hf O Hf O O Hf O O O Hf Hf Hf O O O O O O O O O O O O Hf Hf O Hf Hf O O O Hf O O Hf O O O O O Hf O O O O O O Hf O O Hf O O O O Hf O O O O Mo Mo O Mo O O O O O O O O O Sc O O Sc O O O Mo O O Mo Mo", "tags": "00000010100110011001011100111000000101111111001101010010101110101011111111121122221111221121212211222221111222121122121111112121212212212211222211111111111111111111111111111", "positions_angstrom": [[5.554, 1.892, 6.058], [6.562, 4.452, 5.55], [10.26, 9.547, 7.496], [0.335, 1.472, 8.615], [4.855, 10.169, 7.423], [3.696, 0.195, 5.082], [9.594, 4.07, 11.944], [0.95, 10.071, 5.169], [1.538, 9.26, 12.548], [6.982, 8.707, 7.524], [5.445, 3.518, 6.353], [3.285, 7.484, 13.396], [4.828, 1.05, 11.203], [2.313, 3.588, 5.986], [0.058, 5.784, 7.761], [3.517, 7.043, 9.351], [2.272, 5.332, 12.197], [0.138, 5.9, 6.147], [1.889, 1.726, 8.218], [4.344, 7.741, 12.152], [4.656, 7.613, 8.328], [1.991, 7.148, 8.809], [2.147, 8.619, 13.873], [8.069, 3.922, 9.576], [2.177, 0.62, 5.542], [10.296, 10.442, 8.824], [10.125, 6.842, 12.552], [2.225, 1.001, 11.708], [8.22, 1.926, 11.264], [8.821, 9.131, 5.465], [3.919, 3.954, 5.895], [5.776, 3.847, 7.943], [0.394, 7.495, 5.797], [2.238, 0.575, 7.151], [6.264, 9.827, 5.282], [5.725, 10.187, 11.27], [7.304, 8.705, 5.91], [3.388, 1.697, 10.855], [0.712, 6.183, 9.151], [9.178, 9.052, 11.467], [8.861, 0.105, 9.545], [6.21, 5.694, 9.831], [3.58, 7.866, 10.748], [2.614, 4.696, 10.757], [7.601, 5.665, 5.993], [6.919, 4.729, 8.746], [8.699, 0.257, 11.206], [5.043, 9.166, 12.362], [7.612, 5.646, 7.615], [3.676, 5.493, 9.815], [9.173, 5.46, 5.546], [10.157, 0.66, 11.952], [2.057, 3.175, 7.534], [10.387, 9.056, 5.953], [0.881, 9.883, 9.973], [5.102, 0.3, 5.939], [6.575, 5.805, 11.393], [5.566, 8.991, 8.289], [1.208, 4.828, 9.926], [1.023, 10.423, 11.52], [8.199, 3.467, 11.142], [7.103, 7.134, 5.456], [5.328, 6.435, 12.233], [1.957, 2.213, 5.12], [9.253, 7.522, 11.27], [1.336, 4.87, 5.636], [5.768, 9.481, 9.806], [7.832, 6.796, 11.482], [3.33, 3.289, 11.11], [10.074, 6.958, 10.003], [3.034, 1.514, 9.308], [7.199, 10.386, 11.801], [2.705, 9.981, 16.857], [0.934, 2.362, 21.535], [8.259, 7.402, 21.411], [1.091, 7.757, 23.686], [2.044, 3.084, 14.142], [1.582, 5.023, 20.768], [8.09, 6.392, 25.162], [9.841, 5.092, 24.791], [4.593, 2.508, 23.689], [4.593, 6.389, 25.158], [10.069, 6.096, 21.034], [9.975, 7.326, 19.463], [4.768, 3.657, 19.816], [0.959, 6.796, 16.284], [6.339, 10.341, 24.788], [6.343, 5.096, 24.789], [8.5, 4.809, 21.438], [6.218, 1.009, 21.14], [6.339, 8.869, 23.396], [5.059, 3.287, 17.63], [1.09, 2.507, 23.69], [3.083, 7.936, 19.541], [1.089, 9.197, 25.211], [8.088, 1.139, 25.165], [4.902, 8.809, 19.908], [9.533, 2.962, 20.98], [9.838, 10.343, 24.789], [2.842, 3.618, 23.404], [9.841, 3.619, 23.403], [8.088, 9.198, 25.208], [4.594, 3.949, 25.215], [6.359, 7.32, 19.638], [4.381, 10.432, 20.93], [6.541, 4.471, 19.702], [7.825, 2.18, 21.608], [4.587, 1.139, 25.161], [9.841, 8.868, 23.399], [2.84, 8.87, 23.399], [1.128, 5.514, 17.99], [8.09, 7.757, 23.684], [3.107, 6.368, 20.97], [6.957, 1.111, 16.925], [4.59, 7.757, 23.684], [2.842, 5.092, 24.791], [10.18, 4.369, 19.707], [1.091, 6.388, 25.159], [4.623, 7.714, 21.577], [6.656, 5.844, 21.081], [7.692, 8.38, 17.611], [9.762, 9.813, 19.245], [1.099, 8.756, 19.625], [2.83, 2.697, 19.615], [8.091, 3.95, 25.215], [1.571, 10.109, 20.966], [9.838, 6.34, 23.203], [9.093, 1.806, 19.394], [8.091, 2.506, 23.691], [1.558, 10.673, 18.513], [1.09, 3.946, 25.218], [2.833, 1.091, 23.204], [6.853, 9.823, 20.247], [2.841, 6.342, 23.204], [9.836, 1.09, 23.206], [2.658, 1.198, 21.095], [4.59, 9.197, 25.212], [6.338, 1.091, 23.204], [8.182, 8.445, 19.571], [4.628, 2.378, 21.556], [1.088, 1.138, 25.163], [6.342, 6.341, 23.201], [6.343, 3.619, 23.402], [2.839, 10.344, 24.789], [7.436, 7.943, 14.867], [0.674, 2.671, 18.238], [3.453, 5.124, 19.02], [7.003, 4.317, 11.906], [7.67, 7.113, 16.305], [9.923, 5.245, 13.316], [0.961, 7.907, 14.689], [5.422, 1.436, 17.472], [2.882, 6.219, 15.934], [2.944, 9.497, 14.982], [6.222, 6.068, 16.602], [4.197, 4.07, 15.081], [1.179, 7.462, 21.442], [8.487, 5.302, 14.17], [1.901, 1.19, 16.118], [9.672, 0.73, 16.801], [4.414, 1.441, 15.909], [4.349, 5.11, 16.809], [4.675, 5.122, 21.31], [4.474, 10.186, 17.97], [2.835, 5.28, 14.035], [0.719, 5.233, 14.61], [1.491, 8.419, 17.422], [5.734, 1.735, 19.333], [2.864, 2.652, 15.59], [2.495, 3.716, 16.965], [9.382, 6.503, 16.447], [-0.196, 0.966, 18.326], [1.535, 4.145, 18.986]]}, "run_times": ["melt and quench of 2 cells with the learned potential PET-MAD, 64 runs (173 atoms): 3,276 to 6,754 s each on 4 vCPUs (AMD EPYC).", "r²SCAN relaxation, 128 runs (173 atoms): 110 to 1,056 s each on 16 vCPUs (AMD EPYC, Intel Xeon).", "HSE06 single point, 4 runs (173 atoms): 512 to 878 s each on 16 vCPUs (AMD EPYC, Intel Xeon)."]}